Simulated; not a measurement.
{"what": "The passage of one Pt atom through monolayer 1H-MoS₂ with a 21.8° tilt boundary of pentagons and heptagons, with S–S bonds.", "series": ["Metals through monolayer 1H-MoS₂ with a 21.8° tilt boundary of pentagons and heptagons, with S–S bonds (the metal changes)", "Pt through openings in monolayer 1H-MoS₂ (the opening changes)"], "method": "Plane-wave PAW DFT in our DFT code, with a smooth cutoff about 570 eV, Gaussian smearing of 0.01 eV, a dipole correction and a search for lower electronic states at each minimum and top. Structures, and every value that names no other method, are from r²SCAN+rVV10 on Γ alone, at its own lattice constant. The values of HSE06+rVV10, rev-vdW-DF2, RPBE are single points at those structures, and not their own minima or saddles. HSE06's rVV10 has our DFT code's own fitted damping. RPBE has no dispersion. Each value under energies includes the change that r²SCAN+rVV10 gave on a Γ-centred 3×3 k-mesh. The periodic cell is neutral, with one guest, and the sheet free-standing, with no substrate, metal film or field. Energies are static, with no zero-point or thermal terms, and with collinear spin and no spin–orbit coupling.", "search": "The learned potential PET-MAD-S 1.6 proposed the structures: it dropped the atom on up to ten spots of each face (or of one, where they're alike) and put it at 16 random places in the sheet, all within 2.6 Å of the defect's middle, and relaxed 3 ways through, of which 1 had its minima relaxed in DFT. The minima and tops given here were then relaxed in r²SCAN+rVV10, with every atom free and the cell fixed, the tops by a climbing elastic band. The atom was also dropped into the widest channel in r²SCAN+rVV10 itself. The path is the lowest over all those hops, which may be joined through copies by symmetry. Hops that looked far lower than the highest weren't climbed. No path was tried on which the atom stays behind in place of one of the sheet's, so a lower route may exist. Bands were split at their relaxed dips, which then count as stops. The landings and the path were chosen on the coarser k-mesh. In choosing the deepest minimum, one more within 0.15 eV of the lowest was also compared on the finer one.", "lab_check": "The barriers are unchecked, as we found no measured one for a metal's passage through a known opening. Against related measurements, mostly on supported sheets or bulk crystals, r²SCAN+rVV10 missed two of our marks. Taking a top under the free atom's energy plus 0.3 eV as passable, it gave 4 of 5 reported outcomes (3 of them inferred with DFT's help), but not the only one that was blocked, Au at bilayer silica. For K on graphene it gave a binding 46% (0.46 eV) stronger, and a height just over 7% lower, than those on graphite, against marks of 25% and 7%. It met our marks on 6 bond lengths in graphene's holes (1.2% off on average; 4 are EXAFS fits of N-doped carbon powders) and on adatoms' sites and magnetism (5 of 6 right, but not Co's site).", "known_errors": "The search can miss a lower path or minimum. A second one, with other random starts and twice the effort, moved 5 of 58 random cases' barriers by over 0.1 eV: one down by 0.4 eV (53%), and four up by 8 to 14%. Another learned potential led DFT to a barrier over 0.1 eV lower in 2 of 27 (by 4 to 5%), and to such a deeper minimum in 1 of 28 (by 7% of its binding). Cells about twice as large moved 10 barriers by 0.05 eV on average (1.5% of their mean, but 45% of the smallest), and their binding energies by up to 7%, though the cases that depend most on the k-mesh weren't among them. In 4 cases VASP, on the same structures, differed by up to 0.02 eV in the barrier (at most 8%) and up to 0.13 eV in the binding energy (29% of that one).", "definitions": "A minimum counts if the guest has pulled none of the sheet's atoms from its place and lies within 3.4 Å of the defect's axis, or else only where no other was found. A landing is the lowest such one that an atom dropped from that side relaxed into, which can lie within the sheet, or at which the proposed paths stopped at over 2.1 Å from the middle on that side, if the way from there has the same top. A barrier is the path's top over that landing, so it leaves out the energy to get away again afterwards. The binding energy is the free atom's and the empty sheet's, less that of the deepest minimum that counts, which needn't lie on the path. A height is over the sheet's middle plane, as that lies about the atom. The solid metal is fcc Pt.", "empty_sheet": {"cell": "Mo40S80", "unstrained_lattice_constant_A": 3.172, "faces_are_alike": true, "widest_straight_channel_radius_to_the_nuclei_A": 2.02, "cell_moment_muB": {"r²SCAN+rVV10": 0.0, "HSE06+rVV10": 0.0, "rev-vdW-DF2": 0.0, "RPBE": 0.0}, "highest_filled_and_lowest_empty_level_from_the_upper_vacuum_eV": {"r²SCAN+rVV10": [-5.43, -5.31], "HSE06+rVV10": [-5.77, -5.17]}, "about": "The cell holds two opposed boundaries, 10.5 Å apart, and its sides were relaxed before the guest came. The second has the other element's like bonds, and the levels can be its."}, "free_atom_moment_muB": {"r²SCAN+rVV10": 2.0, "HSE06+rVV10": 2.0, "rev-vdW-DF2": 2.0, "RPBE": 2.0}, "outcome": "A trap lies on the path, out of which the atom has to climb about 1.8 eV in r²SCAN+rVV10, more than the barrier from above. In r²SCAN+rVV10 the opening holds the atom 3.0 eV more tightly than the perfect sheet does, so getting away costs more than passing.", "energies": {"barrier_from_above_eV": {"r²SCAN+rVV10": 1.08, "HSE06+rVV10": 1.07, "rev-vdW-DF2": 0.96, "RPBE": 1.06}, "binding_energy_eV": {"r²SCAN+rVV10": 6.17, "HSE06+rVV10": 6.39, "rev-vdW-DF2": 5.92, "RPBE": 4.49}, "top_over_the_free_atom_eV": {"r²SCAN+rVV10": -4.34, "HSE06+rVV10": -4.25, "rev-vdW-DF2": -4.32, "RPBE": -2.97}, "top_over_the_deepest_minimum_eV": {"r²SCAN+rVV10": 1.83, "HSE06+rVV10": 2.13, "rev-vdW-DF2": 1.6, "RPBE": 1.52}, "deepest_minimum_over_the_solid_metal_eV": {"r²SCAN+rVV10": -0.06}, "top_over_the_solid_metal_eV": {"r²SCAN+rVV10": 1.77}, "deepest_minimum_over_an_adatom_on_the_perfect_sheet_eV": {"r²SCAN+rVV10": -3.05, "HSE06+rVV10": -3.5, "rev-vdW-DF2": -2.84, "RPBE": -2.35}, "top_over_an_adatom_on_the_perfect_sheet_eV": {"r²SCAN+rVV10": -1.22, "HSE06+rVV10": -1.37, "rev-vdW-DF2": -1.24, "RPBE": -0.83}}, "agreement": {"barrier_from_above": "The 4 functionals span 0.12 eV (11% of r²SCAN+rVV10's value), and agree on the sign.", "binding_energy": "The 4 functionals span 1.90 eV (31% of r²SCAN+rVV10's value), and agree on the sign.", "top_over_the_free_atom": "The 4 functionals span 1.37 eV (32% of r²SCAN+rVV10's value), and agree on the sign."}, "landing_from_above": {"height_A": 1.17, "nearest_neighbours_A": {"S": [2.27, 2.27, 2.46, 2.46], "Mo": [2.65, 2.71, 2.71]}, "guest_hirshfeld_moment_muB": 0.0, "guest_bader_charge_e": -0.04, "sheet_bonds_opened": ["S–S from 2.07 to 2.83 Å"], "largest_move_of_a_sheet_atom_A": 0.46, "cell_moment_muB": {"r²SCAN+rVV10": 0.0, "HSE06+rVV10": 0.0, "rev-vdW-DF2": 0.51, "RPBE": 0.52}, "highest_filled_and_lowest_empty_level_from_the_upper_vacuum_eV": {"r²SCAN+rVV10": [-5.41, -5.37], "HSE06+rVV10": [-5.74, -5.27]}}, "deepest_minimum": {"height_A": 0.0, "nearest_neighbours_A": {"S": [2.29, 2.29, 2.29, 2.29], "Mo": [2.71, 2.71, 2.83, 2.83, 3.09]}, "guest_hirshfeld_moment_muB": 0.0, "guest_bader_charge_e": -0.09, "sheet_bonds_opened": ["S–S from 2.07 to 2.98 Å", "S–S from 2.07 to 2.97 Å"], "largest_move_of_a_sheet_atom_A": 0.46, "cell_moment_muB": {"r²SCAN+rVV10": 0.0, "HSE06+rVV10": 0.0, "rev-vdW-DF2": 2.0, "RPBE": 2.0}, "highest_filled_and_lowest_empty_level_from_the_upper_vacuum_eV": {"r²SCAN+rVV10": [-5.51, -5.4], "HSE06+rVV10": [-5.83, -5.35]}}, "top_of_the_path": {"height_A": 0.66, "nearest_neighbours_A": {"S": [2.24, 2.24], "Mo": [2.65, 2.65, 2.77]}, "guest_hirshfeld_moment_muB": 0.16, "guest_bader_charge_e": -0.12, "sheet_bonds_opened": ["S–S from 2.07 to 3.09 Å"], "largest_move_of_a_sheet_atom_A": 0.58, "cell_moment_muB": {"r²SCAN+rVV10": 0.0, "HSE06+rVV10": 0.0, "rev-vdW-DF2": 2.0, "RPBE": 2.0}, "highest_filled_and_lowest_empty_level_from_the_upper_vacuum_eV": {"r²SCAN+rVV10": [-5.51, -5.42], "HSE06+rVV10": [-5.85, -5.38]}, "energy_of_bending_the_sheet_alone_eV": 1.96}, "path": {"about": "From above to below, in r²SCAN+rVV10, without the finer mesh. Energies count from the landing from above, and the images' include the smearing's entropy.", "steps": [{"minimum_eV": 0.0, "height_A": 1.17, "nearest_neighbours_A": {"S": [2.27, 2.27, 2.46, 2.46], "Mo": [2.65, 2.71, 2.71]}}, {"hop": "climbed", "top_eV": 1.01, "images_height_A": [1.17, 0.66, 0.01], "images_eV": [0.0, 1.01, -0.69], "images_cell_moment_muB": [0.0, 0.0, 0.0]}, {"minimum_eV": -0.7, "height_A": 0.0, "nearest_neighbours_A": {"S": [2.29, 2.29, 2.29, 2.29], "Mo": [2.71, 2.71, 2.83, 2.83, 3.08]}}, {"hop": "climbed", "top_eV": 1.01, "images_height_A": [0.0, -0.02, -0.16, -0.66, -1.17], "images_eV": [-0.7, -0.79, -0.57, 1.01, 0.0], "images_cell_moment_muB": [0.0, 2.0, 0.0, 2.0, 0.0]}, {"minimum_eV": 0.0, "height_A": -1.17, "nearest_neighbours_A": {"S": [2.27, 2.27, 2.46, 2.46], "Mo": [2.65, 2.71, 2.71]}}], "crosses_this_far_from_the_axis_A": 1.2, "higher_paths_tops_eV": [1.04]}, "structures": {"about": "Cartesian positions in Å, from r²SCAN+rVV10, of the guest and of 24 of the sheet's atoms about its way.", "cell": [[16.932, 0.0, 0.0], [0.0, 20.971, 0.0], [0.0, 0.0, 17.0]], "empty": ["Mo -0.55 2.23 0.00", "S -1.19 3.98 1.54", "S -1.19 3.98 -1.54", "S -1.87 1.04 1.67", "S -1.87 1.04 -1.67", "S 1.22 1.80 1.53", "S 1.22 1.80 -1.53", "Mo 2.41 3.28 0.00", "Mo -0.55 -2.23 0.00", "S 1.22 -1.80 1.53", "S 1.22 -1.80 -1.53", "S -1.87 -1.04 1.67", "S -1.87 -1.04 -1.67", "S -1.19 -3.98 1.54", "S -1.19 -3.98 -1.54", "S -4.79 0.00 1.56", "S -4.79 0.00 -1.56", "Mo 2.41 -3.28 0.00", "S -4.27 3.06 1.59", "Mo -3.67 1.41 0.00", "Mo 1.90 0.00 0.00", "S 3.68 0.00 1.56", "S 3.68 0.00 -1.56", "Mo -3.67 -1.41 0.00"], "landing_from_above": ["Pt -0.30 0.00 1.34", "Mo -0.62 2.42 0.17", "S -1.21 4.22 1.60", "S -1.20 4.01 -1.52", "S -1.99 1.41 1.90", "S -1.86 1.05 -1.49", "S 1.25 1.86 1.73", "S 1.18 1.76 -1.32", "Mo 2.41 3.30 0.06", "Mo -0.63 -2.42 0.17", "S 1.25 -1.86 1.73", "S 1.18 -1.76 -1.32", "S -1.99 -1.41 1.90", "S -1.86 -1.05 -1.49", "S -1.21 -4.22 1.61", "S -1.20 -4.01 -1.52", "S -4.79 0.00 1.65", "S -4.77 0.00 -1.47", "Mo 2.41 -3.30 0.07", "S -4.31 3.14 1.64", "Mo -3.69 1.43 0.11", "Mo 2.08 0.00 0.18", "S 3.81 0.00 1.72", "S 3.71 0.00 -1.51", "Mo -3.69 -1.43 0.11"], "deepest_minimum": ["Pt -1.22 0.00 0.01", "Mo -0.56 2.63 0.01", "S -1.19 4.32 1.57", "S -1.19 4.32 -1.55", "S -1.80 1.49 1.65", "S -1.80 1.49 -1.64", "S 1.23 1.91 1.51", "S 1.23 1.91 -1.49", "Mo 2.43 3.38 0.01", "Mo -0.56 -2.63 0.00", "S 1.23 -1.91 1.50", "S 1.23 -1.90 -1.50", "S -1.80 -1.49 1.65", "S -1.80 -1.48 -1.64", "S -1.19 -4.32 1.56", "S -1.19 -4.32 -1.56", "S -4.61 0.00 1.56", "S -4.61 0.00 -1.55", "Mo 2.43 -3.38 0.00", "S -4.30 3.16 1.58", "Mo -3.59 1.55 0.01", "Mo 1.87 0.00 0.01", "S 3.63 0.00 1.58", "S 3.63 0.00 -1.56", "Mo -3.59 -1.55 0.00"], "top_of_the_path": ["Pt -0.70 0.00 0.86", "Mo -0.62 2.55 0.15", "S -1.20 4.34 1.60", "S -1.22 4.13 -1.54", "S -1.91 1.55 1.94", "S -1.80 1.16 -1.41", "S 1.27 1.91 1.62", "S 1.19 1.81 -1.35", "Mo 2.43 3.35 0.05", "Mo -0.62 -2.55 0.15", "S 1.27 -1.91 1.62", "S 1.19 -1.81 -1.35", "S -1.91 -1.55 1.94", "S -1.80 -1.16 -1.41", "S -1.20 -4.34 1.60", "S -1.22 -4.13 -1.54", "S -4.71 0.00 1.71", "S -4.66 0.00 -1.39", "Mo 2.43 -3.35 0.05", "S -4.30 3.20 1.66", "Mo -3.62 1.49 0.18", "Mo 1.99 0.00 0.17", "S 3.73 0.00 1.72", "S 3.66 0.00 -1.47", "Mo -3.62 -1.49 0.18"]}, "run_times": ["relaxation with r²SCAN+rVV10 in our DFT code (3 atoms): 6 s on 8 vCPUs (AMD EPYC).", "starting structures, relaxed by the learned potential PET-MAD-S 1.6 (120 atoms): 83 s on 4 vCPUs (AMD EPYC).", "relaxation with r²SCAN+rVV10 in our DFT code (120 atoms): 51 s on 16 vCPUs (AMD EPYC).", "r²SCAN+rVV10 relaxations in our DFT code, with searches for lower electronic states, 8 runs (120 to 121 atoms): 254 to 3,198 s each on 16 vCPUs (AMD EPYC, Intel Xeon 6975P-C, Intel Xeon Platinum 8375C).", "a search for resting places and paths, by the learned potential PET-MAD-S 1.6 (121 atoms): 653 s on 8 vCPUs (AMD EPYC).", "r²SCAN+rVV10 climbing elastic band in our DFT code, with a search for lower electronic states at its top, 5 runs (121 atoms): 1,991 to 11,776 s each on 16 vCPUs (AMD EPYC, Intel Xeon).", "single points in our DFT code, with searches for lower electronic states, by r²SCAN+rVV10, rev-vdW-DF2, RPBE, 5 runs (120 to 121 atoms): 1,055 to 6,412 s each on 32 vCPUs (AMD EPYC, AMD EPYC 9755, Intel Xeon).", "HSE06+rVV10 single point in our DFT code, started from r²SCAN+rVV10's, with searches for lower electronic states, 3 runs (121 atoms): 176 to 313 s each on one H100.", "single points in our DFT code, with searches for lower electronic states, by r²SCAN+rVV10 (120 atoms): 1,795 s on 16 vCPUs (Intel Xeon).", "single points in our DFT code, with searches for lower electronic states, by r²SCAN+rVV10, rev-vdW-DF2, RPBE (1 atoms): 229 s on 16 vCPUs (AMD EPYC).", "HSE06+rVV10 single point in our DFT code, started from r²SCAN+rVV10's, with searches for lower electronic states, 2 runs (1 to 120 atoms): 45 to 175 s each on one H200.", "r²SCAN+rVV10 relaxation of the solid metal in our DFT code (1 atoms): 10 s on 8 vCPUs (AMD EPYC)."]}